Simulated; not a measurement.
{"formula": "TiNiGa", "space_group": "P-62m", "property": "surface energy and work function", "of": {"face": "(1 0 -1 0)", "terminations": ["TiNiGa, with Ga at 1.63 Å beneath it as cut", "Ga, with Ni at 0.34 Å beneath it as cut"]}, "method": {"name": "r²SCAN on a slab", "program": "dft", "known_error": "In our r²SCAN tests on four faces of Fe and Ni, work functions were 0.25 to 1.0 eV too low, and Fe's mean surface energy matched measurement; other magnets' are untested."}, "notes": ["The slab was started in the crystal's magnetic order, and no other was tried at the face.", "The surface stress is rough: in our test on one face of a metal, it went from 0.8 to 1.9 N/m with the mesh and the thickness.", "The slab's two sides differ, so its energy and stress are their means, and any pair of numbers is in the order of the terminations.", "The slab is bare and stoichiometric. A learned potential (PET-OMat) chose its cut and starting positions, from which r²SCAN relaxed it, with its middle held. A reconstruction may have been missed, and no other thickness was tried."], "caution": "The crystal's structure or ground state is in some doubt; see the notes after the results.", "values": {"mean_surface_energy_J_per_m2": 2.19, "work_function_eV": [4.41, 4.7], "mean_tensile_surface_stress_averaged_over_directions_N_per_m": 2.0, "outer_atoms_move_out_from_slab_middle_A": [{"Ti": -0.2, "Ni": -0.12, "Ga": 0.21}, {"Ga": 0.08}]}, "structure": {"cell": {"a": 6.818, "c": 3.04}, "sites": [["Ti", "3f", 0.3897, 0, 0], ["Ni", "1a", 0, 0, 0], ["Ni", "2d", "1/3", "2/3", 0.5], ["Ga", "3g", 0.7242, 0, 0.5]], "relaxed_in": "r²SCAN", "starting_structure": "a measured one from the Crystallography Open Database", "slab": {"atoms": 18, "thickness_A": 11.8, "surface_cell": {"a": 3.04, "b": 6.82, "gamma": 90.0}}}, "ground_state": {"method": "r²SCAN", "program": "dft", "energy_above_hull_meV_per_atom": 0, "magnetic_order": "ferromagnetic", "kind_of_order_is_decided_in_this_method": false}, "notes_on_the_results": {"notes": ["The cut breaks 19.3 Ti–Ga (2.81 Å), 14.5 Ni–Ga (2.42 to 2.49 Å) and 14.5 Ti–Ni (2.60 to 2.66 Å) bonds per nm², for the two new faces together.", "Another cut of this face gives 2.26 J/m².", "The remaining notes are on the crystal's structure and ground state.", "Learned potentials relaxed some other structures of this formula and put them higher, and DFT didn't calculate them, so one may still be lower.", "The magnetic order is undecided, since the lowest states are too close to rank with confidence. DFT often gives a metal weak moments that the real one lacks, so this one's may not be real."]}, "run_times": {"this_property": ["The learned potential PET-OMat, first guess at the structure, which DFT may not use (9 atoms): 11 s on 4 vCPUs (AMD EPYC).", "The learned potential PET-OMat, screening and relaxations of candidate slabs, 3 runs (at most 96 atoms): from 56 s (1 face) to 2.9 min (10 faces) on 16 vCPUs (AMD EPYC), summing to 5.5 min.", "r²SCAN relaxation in a fixed cell, 5 runs (spin-polarised, cell with vacuum): from 78 s (18 atoms, 72 k-points, 4 steps) to 5.8 min (36 atoms, 48 k-points, 5 steps) on 16 vCPUs (AMD EPYC), summing to 17 min.", "r²SCAN single point, 9 runs (spin-polarised): from 63 s (9 atoms, 1,800 k-points) to 7.1 min (45 atoms, 64 k-points, cell with vacuum) on 16 vCPUs (AMD EPYC), summing to 26 min.", "Together these used 13 vCPU-hours.", "These runs were for 5 cuts of its faces together."]}}